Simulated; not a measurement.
{"formula": "C10H8N2Se", "space_group": "P-1", "property": "relaxed structure and formation energy", "method": {"name": "r²SCAN+rVV10", "program": "dft", "known_error": "On molecular and organic crystals with hydrogen in our tests, none with a Hubbard U, it put 14 formation energies 0.1 eV per atom below their measured enthalpies, and made volumes 5% too small, on average. Its competing phases and elements may have used any of our builds. Put on one zero, their energies agreed within 0.13 meV per atom in nine of ten, but about one magnetic run in fifty ended in another state."}, "notes": ["The hull is built from a list of measured and predicted phases of these elements, in the same method. Most of those were relaxed by a learned potential and then loosely by DFT, which in a few left the potential's cell as it was.", "The formation energy leaves out zero-point energy, which matters with so much hydrogen.", "The cohesive energy is relative to free atoms, and not to free molecules.", "An organic compound can lie far above the hull and still keep, since its bonds change only over high barriers.", "The groups are judged by their atoms' distances, and leave out bonds to metals.", "A label such as C1 counts that element's sites, in the structure's order.", "The formation energy is relative to graphite, H₂ molecules, N₂ molecules and trigonal Se.", "Our list of phases has no other structure of this formula, so none was compared.", "In a crystal of molecules, the gap in r²SCAN+rVV10 was typically 35 to 45% narrower than by G₀W₀ in our tests."], "structure": {"cell": {"a": 5.673, "b": 8.11, "c": 10.404, "alpha": 105.91, "beta": 105.82, "gamma": 98.24}, "sites": [["C", "2i", 0.0094, 0.4107, 0.2378], ["C", "2i", 0.052, 0.7486, 0.5705], ["C", "2i", 0.1174, 0.9143, 0.2034], ["C", "2i", 0.1862, 0.8568, 0.0835], ["C", "2i", 0.2061, 0.42, 0.3556], ["C", "2i", 0.2292, 0.6868, 0.7834], ["C", "2i", 0.2616, 0.7666, 0.6851], ["C", "2i", 0.3912, 0.7793, 0.093], ["C", "2i", 0.4349, 0.8281, 0.3367], ["C", "2i", 0.4815, 0.2355, 0.7771], ["H", "2i", 0.0417, 0.0242, 0.8014], ["H", "2i", 0.0433, 0.4779, 0.1654], ["H", "2i", 0.0721, 0.8126, 0.4935], ["H", "2i", 0.0814, 0.8729, 0.9858], ["H", "2i", 0.3207, 0.2947, 0.7627], ["H", "2i", 0.395, 0.4955, 0.3762], ["H", "2i", 0.4442, 0.8423, 0.6969], ["H", "2i", 0.4664, 0.1817, 0.5614], ["N", "2i", 0.1786, 0.342, 0.4502], ["N", "2i", 0.237, 0.9014, 0.3287], ["Se", "2i", 0.4834, 0.2951, 0.0606]], "relaxed_in": "r²SCAN+rVV10", "before_relaxation": {"source": "a measured one from the Crystallography Open Database", "space_group": "P-1", "cell": {"a": 5.716, "b": 8.432, "c": 10.384, "alpha": 105.28, "beta": 105.19, "gamma": 98.71}, "sites": [["C", "2i", 0.0104, 0.4152, 0.2415], ["C", "2i", 0.0452, 0.7508, 0.572], ["C", "2i", 0.1241, 0.9136, 0.2015], ["C", "2i", 0.1887, 0.8549, 0.0806], ["C", "2i", 0.2061, 0.4231, 0.3574], ["C", "2i", 0.2238, 0.684, 0.7812], ["C", "2i", 0.2532, 0.7682, 0.6857], ["C", "2i", 0.3884, 0.7776, 0.0892], ["C", "2i", 0.4365, 0.8293, 0.3342], ["C", "2i", 0.4848, 0.2357, 0.7808], ["H", "2i", 0.0136, 0.035, 0.8055], ["H", "2i", 0.0359, 0.4761, 0.1793], ["H", "2i", 0.0659, 0.808, 0.5068], ["H", "2i", 0.099, 0.8672, 0.9942], ["H", "2i", 0.3479, 0.2879, 0.7711], ["H", "2i", 0.3661, 0.4895, 0.3717], ["H", "2i", 0.4109, 0.8358, 0.6976], ["H", "2i", 0.475, 0.1788, 0.5775], ["N", "2i", 0.1816, 0.3421, 0.4502], ["N", "2i", 0.2432, 0.9025, 0.3273], ["Se", "2i", 0.492, 0.3011, 0.0655]]}}, "values": {"formation_energy_eV_per_atom": 0.08, "energy_above_hull_meV_per_atom": 255, "cohesive_energy_eV_per_atom": 5.07, "band_gap_eV": 3.03, "gap_is_direct": false, "least_direct_gap_eV": 3.23, "density_g_per_cm3": 1.81, "volume_Å3_per_atom": 10.25, "magnetic_order": "none", "covalent_groups_of_non_metals_per_formula_unit": {"C10H8N2Se": 1}, "dimensions_of_bonding": 0, "is_polar": false, "nearest_neighbours_Å": {"C–H": 1.08, "C–N": 1.33, "C–C": 1.39, "C–Se": 1.91}, "neighbours": {"C1, C4, C7 and C10": "1 H at 1.08 Å and 2 C at 1.39 Å (C–C–C 118°)", "C2, C3, C5 and C9": "1 H at 1.09 Å, 1 N at 1.33 to 1.34 Å and 1 C at 1.39 Å (N–C–C 123 to 124°)", "C6 and C8": "2 C at 1.39 Å (118 to 119° apart) and 1 Se at 1.91 to 1.92 Å", "H1, H2, H3, H4, H5, H6, H7 and H8": "1 C at 1.08 to 1.09 Å", "N1 and N2": "2 C at 1.33 to 1.34 Å (117 to 118° apart)", "Se": "2 C at 1.91 and 1.92 Å (101° apart)"}, "lowest_mixture_of_other_formulas": [{"formula": "C", "share_of_atoms": 0.457}, {"formula": "NH3", "space_group": "P2_13", "share_of_atoms": 0.305, "formation_energy_eV_per_atom": -0.365, "structure_is_from": "the Materials Project"}, {"formula": "(NH4)2Se5", "space_group": "P2_1/c", "share_of_atoms": 0.143, "formation_energy_eV_per_atom": -0.278, "structure_is_by_analogy": true}, {"formula": "CH4", "space_group": "I-43m", "share_of_atoms": 0.095, "formation_energy_eV_per_atom": -0.258, "structure_is_from": "the Materials Project"}], "energy_above_that_mixture_meV_per_atom": 255}, "measured": ["Measured at 110 K: a = 5.716 Å, b = 8.432 Å, c = 10.384 Å, α = 105.28°, β = 105.19° and γ = 98.71° (Chaudhari et al., New Journal of Chemistry, 2020; COD 7059452). The relaxed volume is 4.9% smaller. In the measured cell, the relaxed fractional coordinates put every atom but H within 0.07 Å of its measured place, and every H within 0.21 Å. A measured place of H is often rough, above all where it was found with X-rays, which hardly see H and put it too near the atom that it is bonded to.", "Measured: volume 11.11 Å³/atom (291 K, diffraction).", "Measured: volume 10.78 Å³/atom (110 K, diffraction)."], "notes_on_the_results": {"notes": ["DFT reaches this structure both by itself and after a learned potential has taken the relaxation's first steps. No distortion of lower symmetry was looked for, except any that an order of spins or orbitals brings, so the crystal may be unstable against one.", "The strongest bonds, judged by their lengths, form separate C₁₀H₈N₂Se groups, and the shortest contact between those is H–H at 2.36 Å. Between atoms other than H it is C–C at 3.37 Å.", "No moments survive from a start with parallel spins.", "The band gap is indirect, from the zone-boundary point k = (−0.5, 0.5, 0.5) to the zone-boundary point k = (0, 0.5, 0). The least direct gap lies at a point near k = (−0.15, 0.51, 0.06). Here k is in the reciprocal axes of the conventional cell."]}, "run_times": {"relaxation_and_ground_state": ["The learned potential PET-MAD, first guess at the structure, which DFT may not use (42 atoms): 30 s on 4 vCPUs (AMD EPYC).", "r²SCAN+rVV10 single point, 2 runs (42 atoms, 24 k-points, spin-polarised): 10 to 11 s each on 16 vCPUs (AMD EPYC).", "r²SCAN+rVV10 relaxation, 5 runs (42 atoms): from 11 s (24 k-points, 2 steps) to 23 s (24 k-points, 12 steps) on 16 vCPUs (AMD EPYC), summing to 85 s.", "r²SCAN+rVV10 single point with band energies, 3 runs (42 atoms, 24 k-points): from 11 s (bands at 61 k-points) to 14 s (bands at 114 k-points) on 16 vCPUs (AMD EPYC), summing to 38 s.", "Together these used 40 vCPU-minutes."]}}